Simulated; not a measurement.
{"formula": "Ni(C2H8N2)(C2O4)", "space_group": "C2/m", "property": "effective masses", "method": {"name": "r²SCAN+rVV10 without spin–orbit coupling or phonons, as the bare bands' conductivity masses, averaged over each edge's carriers at 300 K", "program": "The DFT code and BoltzTraP2 26.3.1", "known_error": "We have no test on magnets or on bands as narrow as its holes', whose masses depend strongly on the functional, and whose real carriers often hop as small polarons."}, "notes": ["A carrier's mass is the harmonic mean over directions.", "The distance to the next band is the least at one k-point, among the states within 0.1 eV of the edge.", "The masses are averaged over magnetic domains.", "The moments are held in their order, which a real crystal may have lost at 300 K. Another order, even of nearly the same energy, can halve or double a heavy mass.", "The remaining notes are on the crystal's structure and ground state.", "Without a U, the gap in r²SCAN+rVV10 of a compound with moments on an open d shell can be several times too narrow.", "r²SCAN+rVV10 can choose the wrong magnetic order, or give one to a crystal that really has none."], "caution": "Some of these results are doubtful; see the notes after them.", "structure": {"cell": {"a": 7.516, "b": 8.234, "c": 5.368, "beta": 109.41}, "sites": [["N", "4i", 0.2968, 0, 0.1369], ["H", "8j", 0.1505, 0.3921, 0.1845], ["H", "8j", 0.1588, 0.4002, 0.746], ["Ni", "2a", 0, 0, 0], ["C", "4h", 0, 0.094, 0.5], ["C", "4i", 0.3931, 0, 0.9384], ["O", "8j", 0.0047, 0.1637, 0.2942]], "relaxed_in": "r²SCAN+rVV10", "starting_structure": "a measured one from the Crystallography Open Database"}, "values": {"electron_mass_mₑ": 1.9, "electron_masses_by_direction_mₑ": {"along b": 1.6, "normal to the ab plane": 1.7, "along a": 2.9}, "electron_mass_within_layers_mₑ": 2.1, "electron_density_of_states_mass_mₑ": 1.8, "effective_density_of_conduction_states_at_300_K_per_cm3": 6.2e+19, "distance_to_the_next_conduction_band_of_its_spin_eV": 0.26, "hole_mass_mₑ": 7.7, "hole_masses_by_direction_mₑ": {"along a": 5.3, "along b": 6.0, "normal to the ab plane": 31}, "hole_mass_within_layers_mₑ": 9.1, "hole_density_of_states_mass_mₑ": 9.1, "effective_density_of_valence_states_at_300_K_per_cm3": 6.9e+20, "distance_to_the_next_valence_band_of_its_spin_eV": 0.53}, "ground_state": {"method": "r²SCAN+rVV10", "program": "dft", "energy_above_hull_meV_per_atom": 88, "magnetic_order": "antiferromagnetic"}, "notes_on_the_results": {"notes": ["The gap of these bands, 2.18 eV, is well under HSE06's, 3.80, but HSE06 can overstate the gaps of such compounds, so either may be the nearer.", "The magnetic cell is twice as large as the crystal's primitive cell. That folds the bands, so the next band can be the same one, brought from another wavevector."]}, "run_times": {"this_property": ["r²SCAN+rVV10 single point with band energies, 5 runs (38 atoms, 160 k-points, spin-polarised): from 30 s (bands at 39 k-points) to 60 s (bands at 320 k-points) on 16 vCPUs (AMD EPYC), summing to 4.0 min.", "BoltzTraP2, band interpolation and Boltzmann transport (38 atoms, 6 bands, 381 irreducible k-points): 10 s on 4 vCPUs (AMD EPYC).", "Together these used 65 vCPU-minutes."]}}